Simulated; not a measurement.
{"material": "YSb on InAlAs₂(001)", "family": "semiconductors under one contact", "design": {"semiconductor": "InAlAs2", "face": "(001)", "contact": "YSb"}, "name": "YSb on InAlAs₂(001)", "semiconductor": "InAlAs2", "semiconductor_face": "(001)", "contact": "YSb", "contact_structure": "rock salt", "contact_space_group": "Fm-3m", "spin": "none, so any magnetic order is left out", "terminating_element": null, "segregated_element": null, "method": "Periodic cells of alternating semiconductor and contact, each with two interfaces and its own orientation of the contact, which takes the strain. The learned potential PET-MAD chose each cell's endings and arrangement. Our DFT code then relaxed all but the semiconductor's middle in r²SCAN (PAW, 480 eV). A barrier joins r²SCAN's Fermi level to the bulk's HSE06 band edges through the electrostatic potential in that middle, with spin–orbit coupling in the valence edge. It and the interface energy are means of the cell's two interfaces. The interface energy is against the bulk semiconductor and the strained contact, whose strain energy is the learned potential's, at the chemical potentials given, which are in the middle of any range that is left free, and against the pure element for any added atoms. That with no reservoir has each cell at the potentials that favour it least, of those that the two crystals allow with the difference between the two mixed elements held as given. A relaxation has settled once its forces are under 0.12 eV/Å and the next step promises under 0.03 eV, or once they are under 0.35 eV/Å and two steps have gained under 0.03 eV.", "check_against_measurements": {"summary": "The calculated electron barriers were compared with 84 published values, for cleanly laid metals and a few silicides on 16 semiconductors, and their difference between two semiconductors under one contact was 0.42 eV off (root mean square), or 0.38 eV without two partly finished cases. Diamond, SiC, GaN and ZnO were then set aside, as their barriers had been 0.6 to 1.2 eV off in separate checks of changing the contact, and on the other eleven it was 0.30 eV off, against 0.58 eV for predicting none, with barriers that were 0.16 eV too low on average, and nearly 0.4 eV on ZnS, ZnTe and CdTe. The difference between two contacts on one III–V crystal was worse than predicting none, and so was that between two nitrides or other such compounds on Si or Ge. On Ge, counting a later comparison, six of the seven contacts that were calculated under 0.35 eV measure 0.49 to 0.60. The ordered alloys, InAs, GaSb, AlSb, AlP, BP, BAs, BeTe, CdSe, the polar faces of CdS, compound contacts on any of these but Si and Ge, hole barriers, interface energies and the effect of changing the face are unchecked.", "properties": {"electron barrier": {"bar": "missed, with an error in a change of 0.42 eV, against a bar of 0.40 and 1.50 for predicting no change, once two partly finished cases are counted", "least_change_taken_as_resolved": "0.45 eV"}}, "failed": {"a barrier's change between two contacts on one III–V crystal": "an error in a change of 0.22 eV, against a bar of 0.40 and 0.17 for predicting no change", "a barrier's change between two nitrides or other such compounds on Si or Ge": "an error in a change of 0.36 eV, against a bar of 0.40 and 0.26 for predicting no change"}}, "notes": ["arsenic's chemical potential is against its layers as r²SCAN relaxed them, which lie much further apart than in grey arsenic", "every interface is clean and at 0 K; the search lets the outer 3 to 4 Å of each crystal mix, which for a reactive metal can take up most or all of the contact, as that may be only 11 Å thick", "the search is short and can miss the lowest arrangement, and the barriers have no image lowering or band bending", "the k-mesh is shifted to leave out the zone's centre, so states at a band's very edge aren't sampled; a negative barrier means that the Fermi level lies in the band, and its size is rough", "VASP supplied the band edges' small steps from the k-mesh to the true extrema, and the spin–orbit shift", "the two mixed elements' chemical potentials differ as the energies of formation of InAs and AlAs do, or as nearly as the contact allows", "InAlAs₂ is an ordered crystal, which stands for the alloy with equal parts"], "caution": "Some of these results are doubtful; see the notes after them.", "electron_barrier_eV": 0.18, "hole_barrier_eV": 1.18, "hse06_band_gap_eV": 1.36, "interface_energy_J_per_m2": -0.56, "interface_energy_with_no_reservoir_J_per_m2": 0.93, "values_are": "means over the cells", "cells_without_a_result": 0, "barrier_standard_error_eV": 0.22, "barrier_standard_error_is": "from the difference between a cell's two interfaces", "chemical_potentials_against_the_elements_eV": {"In": -0.37, "Al": -0.85, "As": -0.37, "Y": -1.42, "Sb": -1.42}, "cells": [{"contact_face": "(100)", "contact_strains_percent": [-5.3, -5.3], "area_angstrom2": 69.1, "formula": "Al16As36In16Sb13Y21", "electron_barrier_eV": 0.18, "hole_barrier_eV": 1.18, "interface_energy_J_per_m2": -0.56, "rough_electron_barriers_at_the_semiconductors_upper_and_lower_faces_from_the_field_in_its_middle_eV": [-0.04, 0.4], "k_mesh": [4, 4, 1], "largest_force_eV_per_angstrom": 0.037, "relaxation_settled": true, "thickest_mixed_layer_angstrom": 3.6, "contact_atoms": 34, "contact_atoms_over_3.6_angstrom_from_the_semiconductors": 16, "structure_from_the_learned_potential": {"lattice_angstrom": [[8.311, 0.0, 0.0], [0.0, 8.311, 0.0], [0.327, -0.102, 38.528]], "species": ["As", "As", "As", "Y", "As", "Y", "Y", "Y", "In", "Y", "In", "In", "Sb", "In", "As", "As", "As", "As", "Al", "Al", "Al", "Al", "As", "As", "As", "As", "In", "In", "In", "In", "As", "As", "As", "As", "Al", "Al", "Al", "Al", "As", "As", "As", "As", "In", "In", "In", "In", "As", "As", "As", "As", "Al", "Al", "Al", "Al", "As", "As", "As", "As", "In", "In", "In", "In", "As", "As", "As", "As", "Al", "Al", "Al", "Al", "Y", "Y", "Y", "Y", "As", "As", "As", "As", "Y", "Y", "Y", "Y", "Sb", "Sb", "Sb", "Sb", "Y", "Y", "Y", "Y", "Sb", "Sb", "Sb", "Sb", "Y", "Y", "Y", "Y", "Sb", "Sb", "Sb", "Sb"], "cartesian_positions_angstrom": [[0.145, 4.232, -13.671], [4.271, 4.226, -13.603], [4.256, 0.07, -13.633], [6.382, 6.222, -13.686], [0.122, 0.062, -13.542], [6.383, 2.246, -13.614], [2.192, 2.192, -13.616], [2.204, 6.239, -13.566], [5.372, 0.01, -11.229], [0.183, 0.042, -10.686], [6.243, 5.58, -10.449], [2.188, 2.615, -10.444], [2.104, 5.7, -10.228], [6.232, 2.648, -10.251], [8.288, 6.22, -8.64], [0.065, 2.074, -8.651], [4.138, 2.184, -8.642], [4.2, 6.215, -8.657], [0.029, 0.046, -7.199], [0.01, 4.116, -7.226], [4.143, 8.386, -7.354], [4.144, 4.164, -7.224], [6.21, -0.014, -5.954], [6.238, 4.162, -5.913], [2.118, -0.004, -5.92], [2.071, 4.164, -5.896], [6.233, 6.233, -4.298], [6.233, 2.078, -4.298], [2.078, 6.233, -4.298], [2.078, 2.078, -4.298], [0.0, 6.233, -2.695], [0.0, 2.078, -2.695], [4.156, 6.233, -2.695], [4.156, 2.078, -2.695], [0.0, 0.0, -1.348], [0.0, 4.156, -1.348], [4.156, 8.311, -1.348], [4.156, 4.156, -1.348], [6.233, 0.0, 0.0], [6.233, 4.156, 0.0], [2.078, 0.0, 0.0], [2.078, 4.156, 0.0], [6.233, 6.233, 1.603], [6.233, 2.078, 1.603], [2.078, 6.233, 1.603], [2.078, 2.078, 1.603], [0.0, 6.233, 3.206], [0.0, 2.078, 3.206], [4.156, 6.233, 3.206], [4.156, 2.078, 3.206], [0.0, 0.0, 4.554], [0.0, 4.156, 4.554], [4.156, 8.311, 4.554], [4.156, 4.156, 4.554], [6.214, -0.006, 5.92], [6.214, 4.15, 5.92], [2.098, -0.007, 5.93], [2.098, 4.149, 5.93], [2.158, 6.227, 7.512], [2.158, 2.071, 7.511], [6.208, 2.072, 7.506], [6.208, 6.227, 7.506], [0.038, 6.218, 9.078], [0.039, 2.062, 9.077], [4.148, 2.062, 9.316], [4.149, 6.218, 9.316], [7.752, 4.139, 10.265], [7.754, 8.296, 10.266], [5.099, 8.296, 10.36], [5.098, 4.14, 10.36], [2.591, 2.052, 12.508], [2.59, 6.208, 12.519], [6.706, 6.211, 12.674], [6.706, 2.055, 12.685], [0.5, 4.131, 12.56], [0.5, 8.288, 12.563], [4.59, 4.132, 12.773], [4.59, 8.288, 12.772], [4.61, 8.287, 15.652], [4.609, 4.131, 15.655], [0.453, 8.288, 15.596], [0.454, 4.132, 15.584], [2.526, 2.054, 15.575], [2.526, 6.211, 15.586], [6.692, 2.055, 15.682], [6.691, 6.21, 15.668], [2.533, 6.205, 18.747], [2.532, 2.048, 18.729], [6.695, 6.205, 18.756], [6.696, 2.049, 18.784], [0.458, 8.283, 18.762], [0.46, 4.128, 18.737], [4.612, 8.284, 18.777], [4.611, 4.127, 18.786], [0.473, 4.122, 21.948], [0.456, 8.276, 22.016], [4.606, 4.121, 21.989], [4.628, 8.277, 21.952], [6.694, 6.198, 21.819], [6.695, 2.046, 21.867], [2.539, 6.216, 21.871], [2.538, 2.029, 21.84]]}, "structure_relaxed_in_r2scan": {"lattice_angstrom": [[8.311, 0.0, 0.0], [0.0, 8.311, 0.0], [0.283, -0.137, 38.677]], "species": ["As", "As", "As", "Y", "As", "Y", "Y", "Y", "In", "Y", "In", "In", "Sb", "In", "As", "As", "As", "As", "Al", "Al", "Al", "Al", "As", "As", "As", "As", "In", "In", "In", "In", "As", "As", "As", "As", "Al", "Al", "Al", "Al", "As", "As", "As", "As", "In", "In", "In", "In", "As", "As", "As", "As", "Al", "Al", "Al", "Al", "As", "As", "As", "As", "In", "In", "In", "In", "As", "As", "As", "As", "Al", "Al", "Al", "Al", "Y", "Y", "Y", "Y", "As", "As", "As", "As", "Y", "Y", "Y", "Y", "Sb", "Sb", "Sb", "Sb", "Y", "Y", "Y", "Y", "Sb", "Sb", "Sb", "Sb", "Y", "Y", "Y", "Y", "Sb", "Sb", "Sb", "Sb"], "cartesian_positions_angstrom": [[0.142, 4.272, -13.628], [4.276, 4.269, -13.591], [4.294, 0.109, -13.805], [6.361, 6.291, -13.715], [0.134, 0.097, -13.576], [6.361, 2.244, -13.652], [2.212, 2.222, -13.639], [2.223, 6.298, -13.644], [4.564, 0.056, -11.089], [-0.058, 0.036, -10.785], [6.222, 5.589, -10.51], [2.234, 2.532, -10.376], [2.114, 5.685, -10.192], [6.225, 2.647, -10.33], [8.29, 6.229, -8.629], [0.061, 2.037, -8.654], [4.201, 2.198, -8.563], [4.21, 6.17, -8.603], [0.05, 0.028, -7.196], [0.0, 4.104, -7.266], [4.163, 8.362, -7.36], [4.139, 4.164, -7.165], [6.228, -0.015, -5.931], [6.255, 4.162, -5.881], [2.138, -0.001, -5.897], [2.043, 4.158, -5.869], [6.233, 6.233, -4.298], [6.233, 2.078, -4.298], [2.078, 6.233, -4.298], [2.078, 2.078, -4.298], [0.0, 6.233, -2.695], [0.0, 2.078, -2.695], [4.156, 6.233, -2.695], [4.156, 2.078, -2.695], [0.0, 0.0, -1.348], [0.0, 4.156, -1.348], [4.156, 8.311, -1.348], [4.156, 4.156, -1.348], [6.233, 0.0, 0.0], [6.233, 4.156, 0.0], [2.078, 0.0, 0.0], [2.078, 4.156, 0.0], [6.233, 6.233, 1.603], [6.233, 2.078, 1.603], [2.078, 6.233, 1.603], [2.078, 2.078, 1.603], [0.0, 6.233, 3.206], [0.0, 2.078, 3.206], [4.156, 6.233, 3.206], [4.156, 2.078, 3.206], [0.0, 0.0, 4.554], [0.0, 4.156, 4.554], [4.156, 8.311, 4.554], [4.156, 4.156, 4.554], [6.232, -0.007, 5.894], [6.232, 4.149, 5.894], [2.096, -0.004, 5.925], [2.096, 4.152, 5.925], [2.189, 6.23, 7.521], [2.189, 2.074, 7.521], [6.265, 2.07, 7.479], [6.265, 6.225, 7.48], [0.064, 6.221, 9.083], [0.064, 2.066, 9.082], [4.236, 2.068, 9.22], [4.236, 6.222, 9.22], [7.771, 4.142, 10.294], [7.772, 8.299, 10.293], [5.09, 8.3, 10.352], [5.09, 4.144, 10.358], [2.484, 2.052, 12.674], [2.484, 6.206, 12.675], [6.62, 6.204, 12.745], [6.62, 2.05, 12.752], [0.424, 4.129, 12.602], [0.424, 8.285, 12.6], [4.499, 4.128, 12.746], [4.499, 8.284, 12.74], [4.539, 8.284, 15.718], [4.538, 4.128, 15.734], [0.381, 8.283, 15.704], [0.382, 4.128, 15.71], [2.456, 2.05, 15.674], [2.456, 6.206, 15.675], [6.62, 2.05, 15.73], [6.619, 6.205, 15.72], [2.48, 6.202, 18.847], [2.48, 2.049, 18.846], [6.639, 6.202, 18.848], [6.64, 2.049, 18.866], [0.404, 8.281, 18.837], [0.405, 4.126, 18.839], [4.558, 8.282, 18.817], [4.558, 4.126, 18.859], [0.42, 4.125, 22.08], [0.414, 8.28, 22.046], [4.565, 4.124, 22.06], [4.572, 8.282, 21.982], [6.651, 6.2, 21.928], [6.652, 2.049, 21.965], [2.49, 6.206, 21.963], [2.489, 2.043, 21.958]]}}], "notes_on_the_results": {"notes": ["in cell 1 the two interfaces together are rich in the semiconductor's anions, as the search could choose among a face's endings and add atoms; a real contact with fewer to draw on could have another barrier", "at electron barriers under 0.08 eV the Fermi level is inside r²SCAN's own conduction band, whose electrons may hold the barrier up", "in its cell the two crystals have mixed, so the interface isn't abrupt: the barrier there is that of the mixed layer found, and not of the contact's own crystal and face, and the interface energy includes the heat of that reaction, as far as this thin cell and short search let it go", "the search could add or remove atoms at the chemical potentials given, as if from a reservoir, and the interface energy includes what that gained; had the two crystals been their only source, with pure elements left over or the alloy's proportions shifted, the same cells would give 0.93 J/m², or less if those elements reacted in turn", "along (001) this ordered alloy is a stack of pure planes, and the search tried only three of each face's four endings, so which parent compound's layer meets the contact, and a surplus of up to a plane, may come from that limit or from only a slight preference"]}, "run_times": ["structure search with the learned potential PET-MAD, 5 runs (102 to 141 atoms): 433 to 638 s each on 16 vCPUs (AMD EPYC).", "r²SCAN relaxation in our DFT code (102 atoms): 200 s on 16 vCPUs (Intel Xeon).", "r²SCAN single point in our DFT code (102 atoms): 544 s on 16 vCPUs (Intel Xeon)."]}